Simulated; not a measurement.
{"step": "Al(CH2CHCH2)Cl* → Al(CH2CHCH2)* + Cl*", "face": "RhAl(110)", "about": "Part of a network of reactions for the thermal atomic layer deposition of RhAl on itself. The slab was cut from the crystal at rev-vdW-DF2's lattice (a = 2.990 Å), and is 6.4 Å thick, with its lowest 50% of atoms held and Al and Rh outermost. In rev-vdW-DF2 it had the lowest surface energy of 8 endings of 5 low-index faces that aren't polar, each in its smallest cell, at chemical potentials midway between those of the film's equilibria with its two neighbouring solids. In rev-vdW-DF2's tests of this slab with Cl, CO and an adatom, a finer k-mesh than the energies' moved an energy of adsorption by up to 0.04 eV (2.3%), a wider cell (where the site was the same) by 0.009 eV (0.5%), and more held layers by 0.06 eV (3.7%), where the percentages are of those energies' mean size.", "method": "Plane-wave PAW DFT in our DFT code. rev-vdW-DF2 made the structures and vibrations, from starts that learned potentials proposed, and r²SCAN+rVV10, optB88-vdW and RPBE are single points on those structures. optB88-vdW is close kin to rev-vdW-DF2, so their agreement shows little, and RPBE has no dispersion, so it binds large fragments too weakly. A star marks what is adsorbed. Each fragment is alone in its cell on a clean face, where a film that grows is crowded and rough. Energies are electronic, with no zero-point energy unless they say so. The slab is Al32Rh32, with its lowest 32 atoms held, in a cell of 1.01 nm² by 25 Å, with a dipole correction. Its k-mesh is 2×2 shifted for structures and 3×3 for energies, which are extrapolated from a Gaussian smearing of 0.2 eV. Each energy had a search for lower electronic states. rev-vdW-DF2's also tested for a magnet, and the other methods have spin only where it found one. Wavenumbers are with the slab held still, so by the reduced mass the stretch of a bond to one of its atoms is too low, by up to about half where that atom is much the lighter. Reactants and products are each at their lowest found, and apart, from runs that aren't among those timed here. Atoms count as bonded within 1.22 times the sum of their covalent radii plus 0.1 Å, and hollows of different stacking aren't told apart.", "search": "The learned potential PET-MAD began 18 scans and 40 guesses with the bonds half made, and refined the lowest, which it also tried at 24 other places. Another learned potential climbed from 32 copies of the lowest tops. DFT tried 3 of the lowest paths, and a lower one may exist. Moves between sites and conformers are taken to be faster than the step. One calculator jumped between all these structures, which is the likely cause of any warning on its trajectory's energy.", "known_errors": ["Against 15 barriers of small molecules on Ru, Rh, Ir and NiAl, derived from measurements (three are those of functionals that match molecular beams, one of them RPBE), the mean absolute error was 0.41 eV (46% of the mean size) in rev-vdW-DF2, 0.50 (55%) in r²SCAN+rVV10, 0.35 (39%) in optB88-vdW and 0.16 (18%) in RPBE. On average rev-vdW-DF2 put the 7 from the gas 0.56 eV (77%) too low, the 5 splittings on the surface 0.29 eV (31%) too low and the 3 recombinations 0.28 eV (22%) too high. In rev-vdW-DF2, 29 differences between them of over 0.2 eV (0.87 on average) were 58% off, and 86% had the right sign. So rev-vdW-DF2 missed our pass mark (0.2 eV and 25%, with differences under 50% off and 85% right in sign). RPBE met it. Trends between faces are barely tested. No measured case had a halogen, a precursor or a large ligand, or was on Mo or a silicide.", "In all 26 whole reactions that were checked against tabulated enthalpies (of metal halides, carbonyls and RuO₄), all four methods put the way from the gaseous precursor to the film too far uphill, by a mean 1.6 to 1.9 eV a molecule (47% to 57% of the mean size). Their spread doesn't show this error, and how it's shared among the steps is unknown.", "A random 162 steps were searched again on PET-MAD alone, about three times as hard and from another seed. In rev-vdW-DF2 its top was over 0.1 eV lower (about 14% of a typical barrier) in 24, and that much higher in 11. Only 10 of the lower ones were converged saddles that lead to the products, and those were at most 0.5 eV lower.", "As a test of the program alone, VASP made r²SCAN+rVV10 single points on the same structures for 1099 steps of smaller fragments without spin. Its barriers differed from our DFT code's by a mean 0.004 eV (0.6% of their mean size), and by at most 0.03."], "outcome": "The top is a saddle that was converged on DFT's forces, with a negative curvature along its mode. DFT relaxations from its two sides gave the structures before and after it. Those could stop at 0.05 eV/Å, so either may be a shelf and no true minimum.", "top_above_the_reactants_eV": {"rev-vdW-DF2": 0.56, "r²SCAN+rVV10": 0.58, "optB88-vdW": 0.53, "RPBE": 0.48, "range": "0.10 eV, 19% of their mean size (0.05 eV without RPBE)"}, "reaction_energy_eV": {"rev-vdW-DF2": 0.46, "r²SCAN+rVV10": 0.43, "optB88-vdW": 0.48, "RPBE": 0.41, "range": "0.07 eV, 16% of their mean size (0.05 eV without RPBE)", "signs": "agree"}, "rates": {"about": "By transition-state theory, at kT/h over the highest in free energy of the top and the two sides, with no tunnelling, diffusion or count of equivalent paths. Where two fragments meet, a constant is per site, and is to be multiplied by both coverages. The adsorbate's atoms vibrate harmonically on a rigid slab, with imaginary modes and those under 50 cm⁻¹ raised to that, which understates the entropy of what is loosely bound.", "°C": [200, 300, 400], "forward": {"rev-vdW-DF2_zero_point_change_to_the_top_eV": -0.01, "rev-vdW-DF2_prefactor_over_the_top_at_300_°C_per_s": "1.5e+13", "log10_rate_constant_per_s": {"rev-vdW-DF2": [7.3, 8.3, 9.1], "r²SCAN+rVV10": [7.1, 8.2, 9.0], "optB88-vdW": [7.6, 8.6, 9.3], "RPBE": [8.2, 9.1, 9.7], "range": [1.1, 0.9, 0.7], "range_without_RPBE": [0.5, 0.4, 0.3]}}, "backward": {"rev-vdW-DF2_zero_point_change_to_the_top_eV": -0.01, "rev-vdW-DF2_prefactor_over_the_top_at_300_°C_per_s": "4.5e+12", "log10_rate_constant_per_s": {"rev-vdW-DF2": [11.8, 11.9, 12.0], "r²SCAN+rVV10": [11.2, 11.5, 11.7], "optB88-vdW": [12.1, 12.3, 12.3], "RPBE": [12.1, 12.2, 12.3], "range": [0.9, 0.8, 0.6], "range_without_RPBE": [0.9, 0.8, 0.6]}}}, "in_rev-vdW-DF2": {"apart": {"Al(CH2CHCH2)Cl*": "Al to 2 Al and 2 Rh; C to 1 Rh", "Al(CH2CHCH2)*": "Al to 2 Al and 2 Rh", "Cl*": "Cl to 1 Al and 2 Rh"}, "along_the_path": {"before": {"eV_against_the_top_on_the_structures_mesh": -0.54, "parting_Al1–Cl10_Å": 2.16, "bonded": "Al to 2 Al and 2 Rh; C to 1 Rh"}, "top": {"eV_against_the_top_on_the_structures_mesh": 0.0, "parting_Al1–Cl10_Å": 2.78, "bonded": "Al to 2 Al and 2 Rh; Cl to 1 Al"}, "after": {"eV_against_the_top_on_the_structures_mesh": -0.08, "parting_Al1–Cl10_Å": 3.45, "bonded": "Al to 2 Al and 2 Rh; Cl to 1 Al and 2 Rh"}}, "at_the_top": {"bonds_to_the_slab_Å": {"Al1–Rh(s)": [2.48, 2.48], "Al1–Al(s)": [2.74, 3.0], "Cl10–Al(s)": [2.38]}, "own_bonds_Å": {"Al1–C2": 1.99, "C2–C5": 1.48, "C5–C7": 1.35, "Al1–Cl10": 2.78}, "bader_charge_e": 0.39, "bader_charges_e": {"Al1": 1.81, "C2": -0.62, "C5": -0.06, "C7": -0.1, "Cl10": -0.75}, "work_function_eV": {"clean": 5.05, "with_it": 4.68}, "d_band_centre_of_the_bonded_atoms_when_clean_eV": -1.61, "largest_move_of_a_slab_atom_Å": 0.11, "wavenumbers_cm-1": "86i 35 41 64 81 101 148 159 203 232 273 404 570 645 699 856 920 963 975 995 1168 1280 1378 1412 1578 2963 3022 3036 3039 3128", "structure_Å": "Al1 0.00 0.00 1.85; C2 -0.55 0.38 3.73; H3 -0.48 -0.52 4.36; H4 0.12 1.16 4.11; C5 -1.93 0.84 3.49; H6 -2.71 0.06 3.49; C7 -2.30 2.10 3.17; H8 -3.35 2.35 2.98; H9 -1.58 2.92 3.15; Cl10 2.27 -1.59 2.12; Al(s) -1.94 1.39 0.03; Al(s) 1.57 -1.10 -0.10; Rh(s) -1.03 -1.06 -0.14; Rh(s) 0.66 1.34 -0.13"}}, "run_times": ["a search for a fragment's poses with the learned potential PET-MAD (74 atoms): 522 s on 16 vCPUs (Intel Xeon).", "a search for a step's saddles with the learned potential PET-MAD (74 atoms): 530 s on 16 vCPUs (AMD EPYC).", "rev-vdW-DF2 search for a saddle and its ends in our DFT code, with the learned potential PET-MAD choosing the steps, 2 runs (74 atoms): 264 to 480 s each on 16 vCPUs (AMD EPYC).", "rev-vdW-DF2 relaxation of a slab in our DFT code (64 atoms): 21 s on 16 vCPUs (AMD EPYC).", "rev-vdW-DF2 single point on a slab in our DFT code, with a search for lower electronic states, 3 runs (64 to 74 atoms): 12 to 217 s each on 16 vCPUs (AMD EPYC).", "r²SCAN+rVV10 single point on a slab in our DFT code, with a search for lower electronic states, 2 runs (64 to 74 atoms): 72 to 346 s each on 16 vCPUs (AMD EPYC, Intel Xeon).", "optB88-vdW single point on a slab in our DFT code, with a search for lower electronic states, 2 runs (64 to 74 atoms): 21 to 138 s each on 16 vCPUs (AMD EPYC, Intel Xeon).", "RPBE single point on a slab in our DFT code, with a search for lower electronic states, 2 runs (64 to 74 atoms): 18 to 103 s each on 16 vCPUs (AMD EPYC, Intel Xeon).", "searches for saddles and their ends with a learned potential, and not DFT (74 atoms): 24 s on one shared H100.", "rev-vdW-DF2 force constants of an adsorbate by finite differences in our DFT code, 2 runs (74 atoms): 789 to 854 s each on 16 vCPUs (Intel Xeon)."]}